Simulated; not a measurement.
{"formula": "Rb2NiF4", "space_group": "I4/mmm", "property": "refractive index and optical absorption", "method": {"name": "r²SCAN+U by independent particles, moved to HSE06's gap, without excitons, local fields, phonons or spin–orbit coupling", "program": "dft", "known_error": "We have no test on magnets, and in our tests on 54 other crystals with direct gaps over 1.2 eV, it missed the refractive index measured below the gap by 3% on average."}, "notes": ["In a magnet one shift for all transitions is crude, and those within an ion's own shell, which colour many such crystals, are missing.", "The onsets share the error of HSE06's gap. In our tests on 44 magnetic insulators of 3d metals, HSE06 missed the measured gap, mostly an edge of absorption, by 0.7 eV on average, and was usually too wide.", "The remaining notes are on the crystal's structure and ground state.", "In our tests on five chlorides and bromides, the gap in r²SCAN with a U was up to 1.5 eV too narrow. We have tested no fluoride, whose gap may be several eV too narrow.", "r²SCAN+U can choose the wrong magnetic order, or give one to a crystal that really has none."], "values": {"refractive_index_at_long_wavelengths": 1.5, "electronic_permittivity": 2.25, "refractive_index_at_589_nm": 1.51, "birefringence_at_long_wavelengths": 0.002, "birefringence_at_589_nm": 0.003, "abbe_number": 78, "onset_of_direct_absorption_at_1_per_μm_eV": 6.37, "onset_above_band_gap_eV": 0.12, "onset_of_direct_absorption_at_10_per_μm_eV": 6.44, "direct_absorption_at_589_nm_per_μm": 0, "efficiency_of_an_ideal_solar_cell_0.5_μm_thick_by_direct_absorption_percent": 0.0}, "structure": {"cell": {"a": 4.09, "c": 13.699}, "sites": [["Rb", "4e", 0, 0, 0.3535], ["Ni", "2a", 0, 0, 0], ["F", "4c", 0, 0.5, 0], ["F", "4e", 0, 0, 0.1462]], "relaxed_in": "r²SCAN+U (U = 2.4 eV on Ni)", "starting_structure": "a calculated one from the Materials Project"}, "ground_state": {"method": "r²SCAN+U", "program": "dft", "energy_above_hull_meV_per_atom": 0, "magnetic_order": "antiferromagnetic"}, "notes_on_the_results": {"notes": ["Every transition is moved up by 1.09 eV, which makes the least direct gap 6.29 eV, as in HSE06. The band gap in HSE06 is 6.24 eV, and without phonons nothing is absorbed between the two.", "The transition across r²SCAN+U's least direct gap is forbidden or nearly so: its Kane energy 2|p|²/m is under 0.01 eV. No transition at that point up to 3.0 eV higher has a mean Kane energy of 1 eV.", "Some polarisation reaches 1 per μm at 6.36 eV, and at 7.08 eV all of them do, a spread of 0.72 eV. By axis, it is first reached at 6.36 eV across c and 7.08 eV along c. In between, the strongest absorption falls back to 0.07 per μm, at 6.86 eV.", "Up to 13 eV, the mean ε₂, smoothed, has 6 peaks, of which the lowest in energy and the most prominent are 0.43 at 6.5 eV, 0.88 at 7.1 eV, 1.1 at 8.8 eV and 1.6 at 12.2 eV."]}, "run_times": {"this_property": ["HSE06 single point with band energies (14 atoms, 36 k-points, bands at 4 k-points, spin-polarised): 34 s on 16 vCPUs (AMD EPYC).", "r²SCAN+U single point with independent-particle optics, 2 runs (14 atoms, 200 k-points, spin-polarised): 26 s (1 k-point for the optics, 39 empty bands) and 5.2 min (57 empty bands) on 16 vCPUs (AMD EPYC).", "Together these used 99 vCPU-minutes."]}}